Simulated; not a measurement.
{"formula": "Sc4Pt2AuZn", "space_group": "R-3m", "property": "electric field gradients and quadrupole couplings", "method": {"name": "r²SCAN", "program": "dft", "known_error": "These runs use's own PAW data, which differ from the ground state's."}, "notes": ["The gradients are for atoms at rest. Vzz is the tensor's principal value of largest size. A coupling is the size of eQVzz/h, for the isotope's tabulated quadrupole moment Q (Stone, IAEA, INDC(NDS)-0833, 2021). A site's number counts its element's sites in the structure's order.", "Spin–orbit coupling is left out, which can move the gradients at and beside Pt and Au. In our tests it moved some heavy elements' by next to nothing, and Bi's in Bi₂Se₃ by over half.", "We haven't compared a gradient at Pt with measurement, so the known error doesn't cover it."], "caution": "Some of these results are doubtful; see the notes after them.", "values": {"sites": {"Sc1": {"Vzz_1e21_V_per_m2": -0.55, "asymmetry": 0.0, "isotope": "45Sc", "quadrupole_coupling_size_MHz": 2.94, "highest_NQR_line_MHz": 0.629}, "Sc2": {"Vzz_1e21_V_per_m2": 0.59, "asymmetry": 0.0, "isotope": "45Sc", "quadrupole_coupling_size_MHz": 3.16, "highest_NQR_line_MHz": 0.678}, "Pt": {"Vzz_1e21_V_per_m2": 2.52, "asymmetry": 0.0}, "Au": {"Vzz_1e21_V_per_m2": 1.41, "asymmetry": 0.0, "Vzz_axis": "along c (towards a neighbouring Sc)", "isotope": "197Au", "quadrupole_coupling_size_MHz": 18.7, "highest_NQR_line_MHz": 9.36}, "Zn": {"Vzz_1e21_V_per_m2": -1.22, "asymmetry": 0.0, "isotope": "67Zn", "quadrupole_coupling_size_MHz": 3.59, "highest_NQR_line_MHz": 1.08}}}, "structure": {"cell": {"a": 4.679, "c": 23.156}, "sites": [["Sc", "6c", 0, 0, 0.1243], ["Sc", "6c", 0, 0, 0.3754], ["Pt", "6c", 0, 0, 0.2433], ["Au", "3a", 0, 0, 0], ["Zn", "3b", 0, 0, 0.5]], "relaxed_in": "r²SCAN", "starting_structure": "a calculated one from the Alexandria database"}, "ground_state": {"method": "r²SCAN", "program": "dft", "energy_above_hull_meV_per_atom": 12, "magnetic_order": "none"}, "notes_on_the_results": {"notes": ["By Löwdin's projections in the DFT code, Au's d orbitals hold 9.59 electrons, and dxy + dx²−y² − (dxz + dyz)/2 − dz² is −0.01, with z along the axis of Vzz. These counts move charge from anions to cations, so they compare only between sites with like neighbours, and to about 0.03 electron. A positive imbalance makes Vzz more positive, but uneven p orbitals, which aren't counted, often outweigh it.", "The gradient at Pt is what is left of large parts that cancel.", "The gradient at Au is less sure than the known error says. Those of linear gold(I) were 11 to 38% too small, and those of square-planar gold(III) up to 1.9 mm/s off, most of all where the measured one is near zero.", "At Sc1, Sc2, Pt and Zn, a coarser mesh of k-points may change the gradient by up to a quarter, or by 0.04 × 10²¹ V/m² where it is small."]}, "run_times": {"this_property": ["r²SCAN single point with electric field gradients (8 atoms, 2,916 k-points): 1.9 min on 4 vCPUs (Intel Xeon).", "r²SCAN single point with electric field gradients on a coarser k-mesh as a check (8 atoms, 1,372 k-points): 78 s on 4 vCPUs (Intel Xeon).", "r²SCAN single point (8 atoms, 784 k-points): 27 s on 4 vCPUs (AMD EPYC).", "Together these used 14 vCPU-minutes."]}}